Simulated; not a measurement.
{"formula": "SrAl2GeO6", "space_group": "C2/c", "property": "point defect", "of": {"defect": "Sb on Ge's site"}, "method": {"name": "r²SCAN supercell at one k-point, searched from several starting structures in PBEsol, relaxed in VASP, given its energies by single points in our DFT code, corrected for its size, and set against HSE06's band edges", "program": "VASP 6.6.1 for the supercells' structures, with our DFT code for their energies, our DFT code for the band edges and the permittivity, and pydefect 0.10.1 for the correction", "known_error": "Twenty donors' levels were 0.15 eV from measured ones on average, but the seven deeper than 0.1 eV were 0.4 off and the worst 1.4; formation energies were 0.5 eV off for Schottky and Frenkel pairs, nearly all in halides, and a like calculation of neutral oxygen vacancies was 0.8 eV off. All those tests but the oxygen vacancies' had VASP's energies for the supercells, and not our DFT code's. The cells weren't relaxed again in our DFT code, which would usually change the energies only slightly. A capture's relaxation and emission peak are more sensitive to that."}, "notes": ["Charges from +1 to −1 were calculated, in a supercell of 80 atoms whose images lie 10.2 Å apart. There, at one mean-value k-point, away from Γ, VASP relaxed twelve defect structures with PBEsol, and then, with r²SCAN, the best at each charge that the defect held. A relaxation stops, often at its first step in the second functional, once it is predicted to gain under 4 meV more in the first or 8 meV in the second, and that gain is counted. One that runs out of steps may have up to 50 meV left. The size correction (after Kumagai and Oba) uses a static permittivity of 6.3 to 8.3 by axis.", "The remaining notes are on the crystal's structure and ground state.", "The gap in r²SCAN is typically 20 to 30% too narrow, by our tests."], "caution": "Some of these results are doubtful; see the notes after them.", "structure": {"cell": {"a": 9.625, "b": 10.931, "c": 5.618, "beta": 110.07}, "sites": [["Sr", "4e", 0, 0.1542, 0.25], ["Al", "8f", 0.2362, 0.08, 0.8419], ["Ge", "4e", 0, 0.6947, 0.25], ["O", "8f", 0.0779, 0.3739, 0.0439], ["O", "8f", 0.1354, 0.2117, 0.698], ["O", "8f", 0.179, 0.0229, 0.0849]], "relaxed_in": "r²SCAN", "starting_structure": "a calculated one from the Alexandria database"}, "values": {"host_band_gap_eV": 5.61, "stable_charges": [1, 0, -1], "transition_levels": [{"charges": "+1/0", "above_valence_band_eV": 2.85, "below_conduction_band_eV": 2.77}, {"charges": "0/-1", "above_valence_band_eV": 3.43, "below_conduction_band_eV": 2.18}], "formation_energy_with_fermi_level_at_valence_band_top_eV": {"+1": -1.43, "0": 1.42, "-1": 4.85}, "formation_energy_with_fermi_level_in_mid_gap_eV": 1.38, "growth_for_these_energies": {"favours_the_defect": "most", "chemical_potentials_from_elements_at_0_K_eV": {"Sb": -0.18, "Ge": -1.16}, "in_equilibrium_with": ["the phases into which the crystal would decompose, in its place", "solid SrAl₁₂O₁₉ from the Materials Project", "solid Sr₂Al₂GeO₇ (structure by analogy)", "solid Sr₃Al₂Ge₄O₁₄ from our own calculations", "solid AlSbO₃ from Alexandria", "solid SrSb₂O₆ from the Materials Project"]}, "unpaired_electrons": {"+1": 0, "0": 1, "-1": 0}, "capture_of_a_carrier": {"charge_before": 0, "captures": "hole", "zero_phonon_line_eV": 2.85, "relaxation_energy_eV": 1.64, "mean_phonon_energy_meV": 53, "huang_rhys_factor": null, "classical_barrier_to_nonradiative_capture_eV": 0.22, "emission_peak_if_radiative_eV": 1.21, "emission_width_at_300_K_eV": 0.79}}, "ground_state": {"method": "r²SCAN", "program": "our DFT code", "energy_above_hull_meV_per_atom": 60, "magnetic_order": "none"}, "notes_on_the_results": {"notes": ["Aligned by the mean electrostatic potential, HSE06's valence-band top lies 0.83 eV below r²SCAN's, and its conduction-band bottom 0.29 eV above r²SCAN's, whose gap is 4.49 eV with the supercell's settings. Unless it is said below, a deep level stays put while those edges move, so its depth changes by that edge's shift.", "The formation energies and levels are from single points in our DFT code with r²SCAN, at the same k-point, on the structures that VASP relaxed: the perfect cell's and the defect's at charges of +1, 0 and −1. The elements' energies are our DFT code's too, as the chemical potentials are. The structures, the spins, the orbitals that decide which states count and the relaxation that follows a capture are VASP's. So are r²SCAN's own gap and band edges above, and the energy by which the perfect crystal traps a carrier, which therefore compares only roughly with the energies here.", "At a charge of +1, it has 5 O at 1.87 to 2.19 Å, where Ge had 4 O at 1.73 to 1.76 Å, and lies 0.4 Å off the site, and one O atom has moved 0.9 Å towards the defect's site. At a charge of 0, with one unpaired electron and 87% of the atoms' spin on one Sb and two O, it has 4 O at 1.95 to 1.99 Å, where Ge had 4 O at 1.73 to 1.76 Å, and lies 0.4 Å off the site. At a charge of −1, it has 4 O at 2.01 to 2.12 Å, where Ge had 4 O at 1.73 to 1.76 Å, and lies 0.5 Å off the site.", "These energies put the crystal 60 meV per atom above its competing phases of other formulas, so it is taken as level with them, which narrows the chemical potentials' range or fixes them.", "At a charge of 0 the defect can capture a hole from the valence-band top, which frees 2.85 eV. The atoms then move, by 8.2 amu^½ Å in mass-weighted distance, and give 1.64 eV to phonons, so the emission peaks at 1.21 eV. Of that relaxation, 0.43 eV is the correction for the cell's size, mostly for the ions' polarisation beyond it. The motion and its forces are only those within the cell. By the forces that set off that motion, the phonons' mean energy is 53 meV, and so the Huang–Rhys factor is 31. That makes the band 0.70 eV wide at half its height in the cold, and 0.79 eV at 300 K. The two states' parabolas cross 0.22 eV up, which is the classical barrier to capture without light. Any error in HSE06's gap passes into these energies. Stiff modes rule the phonons' mean energy, and far softer ones the atoms' motion, so that Huang–Rhys factor can't be trusted. The hole is taken from its band's edge, though by this method it first traps itself in this crystal, by 0.72 eV, which would lower the zero-phonon line by as much. In our tests in GaN, this method's emission peaks were 0.15 to 0.9 eV too low.", "O₂ is taken as no richer than at 1000 K and 1 bar, and all else is at 0 K. With the Fermi level less than 1.43 eV above the valence-band top, or less than 0.76 eV below the conduction-band bottom, its energy is below zero, so it would form until it had pushed the Fermi level back. No growth is in equilibrium with so unstable a crystal. Its own atoms' chemical potentials are on average 0.06 eV higher than those that are used, and one element's may be many times that, which would shift the formation energies, but not the levels.", "Only the nearest neighbours are listed, so longer bonds may be left out. HSE06 often makes so wide a gap too narrow, by a few tenths of an eV or, in the widest, by over 2 eV, so levels may lie further from one edge or both than is given, and one just inside the true gap may be missed. The edges' error also passes into the formation energies of charged states, and of those with a shallow or localised carrier."]}, "run_times": {"this_property": ["Our DFT code, r²SCAN single point (20 atoms, 36 k-points): 25 s on 4 vCPUs (Intel Xeon).", "Our DFT code, HSE06 single point (20 atoms, 24 k-points): 62 s on 16 vCPUs (Intel Xeon).", "Our DFT code, r²SCAN single point with band energies (20 atoms, 75 k-points, bands at 4 k-points): 32 s on 4 vCPUs (Intel Xeon).", "Our DFT code, r²SCAN DFPT Γ-point phonons, permittivity and Born charges with their ground state (20 atoms, 36 k-points, further k-points of its own for the field's response): 82 s on 16 vCPUs (Intel Xeon).", "pydefect, finite-size charge corrections, 12 runs: 1 to 3 s each on 4 vCPUs (AMD EPYC), summing to 25 s.", "Our DFT code, r²SCAN single point, 4 runs (80 atoms, 1 k-point): from 13 s to 28 s (charged cell) on 4 vCPUs (Intel Xeon), summing to 80 s.", "Its runs, timed or not, include those on the perfect crystal, and any on an element, but not those behind its hull of competing phases."]}}